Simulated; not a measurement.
{"formula": "TiCr2Mn3", "space_group": "P4/mmm", "property": "magnetic moments under pressure", "method": {"name": "r²SCAN, from cells of slightly less and more volume with the shape and atoms relaxed, at 0 K", "program": "dft", "known_error": "In our tests of r²SCAN on three strongly magnetic metals, the net moment's fall with pressure was within 12% of the measured one in two of them, but three times too small in YFe₂, and in 29 crystals whose d ln m/d ln V was 1 or more, another meta-GGA found no magnetic order in half, and typically differed by a factor of two in the rest."}, "notes": ["r²SCAN can give V, Cr or Mn moments that are too large, or that the real metal lacks, and may then make it far too soft. In one test, on ten metals in which a third or more of the atoms were of those elements and had at least 1 μB, three bulk moduli were 24 to 43% below the measured ones, and the rest within 18%.", "The remaining notes are on the crystal's structure and ground state.", "r²SCAN puts the magnetic metals Cr, Fe and Co too low in energy beside many of their compounds, so one that has been made can seem unstable, most of all where that element is among its competing phases.", "r²SCAN can give a metal moments that are too large, or that the real one lacks, and can choose the wrong order.", "r²SCAN's large moments on Cr or Mn made several metals' volumes over 5% too large in our tests."], "values": {"log_moment_slope_with_log_volume": 1.05, "hydrostatic_bulk_modulus_GPa": 80.4}, "structure": {"cell": {"a": 3.016, "c": 9.37}, "sites": [["Ti", "1a", 0, 0, 0], ["Cr", "2g", 0, 0, 0.3371], ["Mn", "1d", 0.5, 0.5, 0.5], ["Mn", "2h", 0.5, 0.5, 0.175]], "relaxed_in": "r²SCAN", "starting_structure": "a calculated one from the Alexandria database"}, "ground_state": {"method": "r²SCAN", "program": "dft", "energy_above_hull_meV_per_atom": 7, "magnetic_order": "ferrimagnetic"}, "notes_on_the_results": {"notes": ["With 2% less and more volume (steps of 0.02 in ln V), and the shape and atoms relaxed, in the same magnetic order, the pressure changes by +1.66 and −1.55 GPa, which is a bulk modulus of 80.4 GPa. Each 1% of volume changes a by 0.32% and c by 0.36%.", "The integral of the spin density's size, which is 3.06 μB per atom, changes by −2.14% when squeezed and by +2.05% when stretched, so d ln m/d ln V is 1.05. The net moment changes by −0.086 and +0.066 μB per formula unit."]}, "run_times": {"this_property": ["r²SCAN relaxation in a fixed cell, 5 runs (6 atoms, 1,014 k-points, spin-polarised): from 5 s (1 step) to 23 s (4 steps) on 16 vCPUs, summing to 49 s."]}}